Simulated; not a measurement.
{"formula": "Ba2Pd2Zn", "space_group": "R-3m", "property": "one free layer's structure and bands, and the energy to peel it off the crystal", "method": {"name": "r²SCAN+rVV10", "program": "dft", "known_error": "In our tests its exfoliation energies lay within the wide scatter of measurements for three crystals and 35% under the one measurement for a fourth, and of gapless layers only graphene has been compared, whose work function it put 0.3 eV too low."}, "notes": ["The layer's values leave out spin–orbit coupling.", "The layer was relaxed with about 14 Å of vacuum between its images, keeping its symmetry, and wasn't tested for distortions or unstable vibrations. Its cell is converged to about 0.3% by its stress, with any steps made between relaxations in fixed cells.", "The space group and the ground state are the bulk crystal's, as are the sizes of the errors in the later notes, though their warnings about the method hold for the layer too."], "caution": "Some of these results are doubtful; see the notes after them.", "structure": {"free_layer": {"layer_group_in_its_standard_setting": "p-3m1", "cell": {"a": 4.44, "b": 4.44, "gamma": 120.0}, "columns": ["element", "x", "y", "height_Å"], "atoms": [["Ba", 0.6667, 0.3333, -2.533], ["Ba", 0.3333, 0.6667, 2.533], ["Pd", 0.3333, 0.6667, -0.626], ["Pd", 0.6667, 0.3333, 0.626], ["Zn", 0.0, 0.0, 0.0]], "relaxed_in": "r²SCAN+rVV10"}, "bulk_crystal": {"cell": {"a": 4.414, "c": 29.216}, "sites": [["Ba", "6c", 0, 0, 0.4215], ["Pd", "6c", 0, 0, 0.3125], ["Zn", "3a", 0, 0, 0]], "relaxed_in": "r²SCAN+rVV10", "starting_structure": "a calculated one from the Alexandria database"}}, "values": {"exfoliation_energy_meV_per_Å2": 29.2, "exfoliation_energy_meV_per_atom": 99, "exfoliation_energy_from_a_better_stacking_meV_per_Å2": 33.4, "layer_band_gap_eV": 0.0, "layer_work_function_eV": 2.51, "layer_magnetic_order": "none", "layer_thickness_between_outermost_nuclei_Å": 5.07, "layer_strain_when_freed_percent": 0.6, "layer_spacing_in_the_crystal_Å": 9.74, "shortest_contact_between_layers_Å": 4.59}, "ground_state": {"method": "r²SCAN+rVV10", "program": "dft", "energy_above_hull_meV_per_atom": 55, "magnetic_order": "none"}, "notes_on_the_results": {"notes": ["Those differ slightly, which adds to the error of any difference between the runs, and can by itself fail a check.", "By an estimate from runs of rigid layers, the crystal would gain 4.2 meV/Å² by sliding its layers to another stacking.", "The shortest contact between the crystal's layers is Ba–Ba, which may be partly a chemical bond, unlike those in the van der Waals crystals of our tests.", "The remaining notes are on the crystal's structure and ground state.", "Another structure of this formula, one built by analogy with a form of Eu₂Pd₂Zn, in space group Immm, lies 28 meV per atom below the crystal."]}, "run_times": {"this_property": ["r²SCAN+rVV10 single point, 6 runs (5 atoms, 1,183 k-points): 27 s to 1.9 min each on 4 vCPUs (Intel Xeon), summing to 6.4 min.", "r²SCAN+rVV10 single point, 10 runs (5 atoms, 1,183 k-points): 24 to 56 s each on 16 vCPUs (Intel Xeon), summing to 6.3 min.", "r²SCAN+rVV10 single point, 4 runs (5 atoms, cell with vacuum): from 11 s (49 k-points) to 66 s (169 k-points, spin-polarised) on 4 vCPUs (Intel Xeon), summing to 3.0 min.", "r²SCAN+rVV10 relaxation in a fixed cell, 3 runs (5 atoms, 169 k-points, cell with vacuum): from 24 s (4 steps) to 41 s (3 steps) on 16 vCPUs (Intel Xeon), summing to 91 s.", "r²SCAN+rVV10 single point with band energies (5 atoms, 49 k-points, bands at 72 k-points, cell with vacuum): 61 s on 4 vCPUs (Intel Xeon).", "Together these used 2.8 vCPU-hours."]}}